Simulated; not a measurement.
{"formula": "Ba2CaF6", "space_group": "Immm", "property": "doping limits", "method": {"name": "r²SCAN supercells of the charged native defects, at one k-point, corrected for their size, and set against HSE06's band edges", "program": "VASP 6.6.1, with our DFT code for the band edges and the permittivity, and pydefect 0.10.1 for the correction", "known_error": "Where two crystals' limits differed by 0.75 eV or more, the one with the lower value had reached the higher measured carrier density in 26 of 26 p-type pairs, mostly against three oxides, and 36 of 47 n-type ones, and in wide gaps the limits can be too hopeful by 0.7 eV or more."}, "notes": ["The limits are from vacancies of Ba, Ca and F; interstitial Ba, Ca and F; the antisites F on Ba, F on Ca, Ba on F and Ca on F. Net charges are in brackets, with any spin. With its electrons paired, each is taken at its usual charges, or, if it has none, at growing charges of both signs, up to one that is too great for it, and beyond 4 only as far as its ions' full charges lead. Unpaired electrons are tried where one of those states has a level for them. A listed state needn't be the defect's stable one anywhere in the gap, and at a high charge may include carriers that the host traps beside it. The supercell has 72 atoms, and its images lie 10.3 Å apart. There, at one mean-value k-point, away from Γ, VASP relaxed 89 defect structures with PBEsol, and then, with r²SCAN, each defect's best at each charge that it held. A relaxation stops, often at its first step in the second functional, once it is predicted to gain under 4 meV more in the first or 8 meV in the second, and that gain is counted. One that runs out of steps may have up to 50 meV left. The size correction (after Kumagai and Oba) uses a static permittivity of 7.6 to 11.1 by axis.", "A limit is the Fermi level at which the first of these native defects costs nothing, and says nothing of whether a dopant dissolves or is shallow. The growth may be as rich in F as the element is at 0 K, and isn't limited by the hot gas.", "The remaining notes are on the crystal's structure and ground state.", "The gap of a halide in r²SCAN is typically 25 to 35% too narrow, by our tests."], "caution": "Some of these results are doubtful; see the notes after them.", "values": {"host_band_gap_eV": 8.66, "p_type_limit_above_valence_band_eV": 0.66, "n_type_limit_below_conduction_band_eV": 0.58, "growth_for_these_limits": "the best for each doping", "are_only_lower_bounds": true}, "structure": {"cell": {"a": 4.219, "b": 5.993, "c": 12.493}, "sites": [["Ba", "4i", 0, 0, 0.3368], ["Ca", "2a", 0, 0, 0], ["F", "4h", 0, 0.278, 0.5], ["F", "8l", 0, 0.2347, 0.1536]], "relaxed_in": "r²SCAN", "starting_structure": "a calculated one from the Alexandria database"}, "ground_state": {"method": "r²SCAN", "program": "our DFT code", "energy_above_hull_meV_per_atom": 43, "magnetic_order": "none"}, "notes_on_the_results": {"notes": ["Aligned by the mean electrostatic potential, HSE06's valence-band top lies 1.02 eV below r²SCAN's, and its conduction-band bottom 0.39 eV above r²SCAN's, whose gap is 7.25 eV with the supercell's settings. The chemical potentials are bounded by the crystal's competing phases, calculated in our DFT code with r²SCAN at 0 K. Any lower form of its own formula is ignored. These energies put the crystal 43 meV per atom above its competing phases of other formulas, so it is taken as level with them, which narrows the chemical potentials' range or fixes them.", "p-type limit: 0.66 eV, counted from the valence-band top into the gap. With the Fermi level there, the F vacancy (+) costs nothing. This is with chemical potentials, counted from the elements at 0 K, of −12.51 eV for Ba, −12.70 eV for Ca and −0.02 eV for F, in equilibrium with solid BaF₂ from the Materials Project, solid CaF₂ from the Materials Project and solid BaF₄ from OQMD. The limit depends on how stable solid BaF₄ really is, for which only a predicted structure was used.", "In that growth, with the Fermi level at the valence-band top, the formation energies, in the order in which the donors would pin it, are −0.66 eV for the F vacancy (+), −0.61 eV for interstitial F (+), 0.65 eV for Ca on F (3+), 0.60 eV for interstitial Ca (2+), 2.52 eV for Ba on F (3+), 2.39 eV for interstitial Ba (2+), 7.40 eV for Ca on F (2+, spin 1/2), 8.89 eV for Ba on F (2+, spin 1/2), 7.96 eV for interstitial Ca (+, spin 1/2), 9.37 eV for interstitial Ba (+, spin 1/2), 14.55 eV for Ca on F (+) and 15.59 eV for Ba on F (+). Around the F vacancy (+), its 2 nearest Ca (at first 2.49 Å away) move about 0.25 Å outwards, its 2 nearest Ba (at first 2.63 Å away) move about 0.1 Å outwards, and its 5 nearest F (at first 2.66 to 2.85 Å away) move about 0.25 Å inwards.", "n-type limit: 0.58 eV, counted from the conduction-band bottom into the gap. With the Fermi level there, interstitial F (−) costs nothing. This is with chemical potentials, counted from the elements at 0 K, of 0.00 eV for Ba, −0.18 eV for Ca and −6.28 eV for F, in equilibrium with elemental Ba, solid BaF₂ from the Materials Project and solid CaF₂ from the Materials Project.", "In that growth, with the Fermi level at the conduction-band bottom, the formation energies, in the order in which the acceptors would pin it, are −0.58 eV for interstitial F (−), −0.52 eV for F on Ba (3−), −0.14 eV for the F vacancy (2−, spin 1/2), −0.14 eV for the Ba vacancy (2−), −0.05 eV for the F vacancy (−), 0.02 eV for the Ca vacancy (2−), 0.23 eV for F on Ca (3−), 1.73 eV for Ca on F (4−, spin 3/2), 2.52 eV for Ba on F (4−, spin 1/2), 1.94 eV for Ca on F (3−, spin 1), 2.40 eV for Ba on F (3−, spin 1), 2.03 eV for Ca on F (2−, spin 1/2), 2.75 eV for Ba on F (2−, spin 1/2), 2.89 eV for Ca on F (−, spin 1), 5.99 eV for F on Ba (2−, spin 1/2), 6.47 eV for F on Ca (2−, spin 1/2), 3.47 eV for Ba on F (−, spin 1), 6.71 eV for the Ba vacancy (−, spin 1/2), 7.03 eV for the Ca vacancy (−, spin 1/2), 12.62 eV for F on Ba (−) and 13.30 eV for F on Ca (−). Where a defect costs more at a greater charge, by these energies it never takes that charge with the Fermi level in the gap. For a lower form of Ba on F (4−, spin 1/2) there is only a rough estimate from PBEsol, by which it would pin the Fermi level later. Interstitial F (−) has 8 F at 2.68 to 2.82 Å, 4 Ba at 2.79 Å and 2 Ca at 2.90 Å.", "HSE06 often falls short in a gap this wide. DD-RSH-CAM, a hybrid whose exact exchange follows the crystal's screening in r²SCAN, puts the band edges 12.4 eV apart, by our DFT code and without spin–orbit coupling. With its edges in place of HSE06's, the same defects would give a p-type limit of 3.42 eV and an n-type limit of 1.52 eV. That can't be trusted across so large a difference, but the limits from HSE06 are probably too hopeful.", "F on Ba (+) and F on Ca (+) are left out, since each doesn't hold that charge here, and takes electrons from the valence band or from distant atoms. Whether a defect holds a charge was tested only in PBEsol or r²SCAN, so a state that is left out might be held with the Fermi level between r²SCAN's band edge and HSE06's. The p-type limit lies beyond r²SCAN's own band edge, so such a state could pin the Fermi level sooner.", "A self-trapped hole in the perfect crystal, which isn't counted here, costs nothing with the Fermi level 2.13 eV above the valence-band top, so by this method it pins the Fermi level there first.", "A self-trapped electron in the perfect crystal, which isn't counted here, costs nothing with the Fermi level perhaps 0.68 eV below the conduction-band bottom, so by this method it pins the Fermi level there first."]}, "run_times": {"this_property": ["Our DFT code, r²SCAN single point (9 atoms, 64 k-points): 6 s on 4 vCPUs (Intel Xeon).", "Our DFT code, HSE06 single point with band energies (9 atoms, 48 k-points, bands at 5 k-points): 29 s on 16 vCPUs (AMD EPYC).", "Our DFT code, r²SCAN single point with band energies (9 atoms, 135 k-points, bands at 4 k-points): 9 s on 4 vCPUs (Intel Xeon).", "Our DFT code, r²SCAN DFPT Γ-point phonons, permittivity and Born charges with their ground state (9 atoms, 64 k-points, further k-points of its own for the field's response): 17 s on 16 vCPUs (AMD EPYC).", "pydefect, finite-size charge corrections, 128 runs: 2 to 3 s each on 4 vCPUs, summing to 4.8 min.", "Our DFT code, r²SCAN DFPT permittivity and Born charges with their ground state (9 atoms, 64 k-points, further k-points of its own for the field's response): 10 s on 16 vCPUs (AMD EPYC).", "Our DFT code, RPA@r²SCAN dielectric matrix at one q-point with its ground state (9 atoms, 9 k-points, 659 empty bands, 150 eV screening cutoff): 27 s on 16 vCPUs (Intel Xeon).", "Our DFT code, DD-RSH-CAM single point (9 atoms, 48 k-points): 30 s on 16 vCPUs (Intel Xeon).", "Our DFT code, DD-RSH-CAM's screened stand-in single point with band energies (9 atoms, 48 k-points, bands at 5 k-points): 51 s on 16 vCPUs (Intel Xeon).", "Its runs, timed or not, include those on the perfect crystal, and any on an element, but not those behind its hull of competing phases."]}}